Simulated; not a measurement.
{"formula": "CsYAs2S7", "space_group": "C2", "property": "band gap", "method": {"name": "HSE06, without phonons or spin–orbit coupling, but for the values that name the coupling", "program": "dft", "known_error": "In our tests on 150 semiconductors to which it gave 1 to 4 eV, HSE06 missed the measured gap by 0.3 eV on average, and was up to about 1 eV too narrow in ionic ones."}, "structure": {"cell": {"a": 9.208, "b": 10.254, "c": 6.648, "beta": 99.16}, "sites": [["Cs", "2a", 0, 0, 0], ["Y", "2b", 0, 0.6186, 0.5], ["As", "4c", 0.1924, 0.2656, 0.5973], ["S", "2b", 0, 0.128, 0.5], ["S", "4c", 0.1226, 0.4273, 0.7616], ["S", "4c", 0.1631, 0.6468, 0.1924], ["S", "4c", 0.2083, 0.7968, 0.6692]], "relaxed_in": "r²SCAN+rVV10", "starting_structure": "a calculated one from the Open Quantum Materials Database"}, "values": {"band_gap_eV": 2.64, "gap_type": "direct", "valence_top_at": "Γ", "conduction_bottom_at": "Γ", "least_direct_gap_eV": 2.64, "band_gap_with_spin_orbit_eV": 2.64}, "ground_state": {"method": "r²SCAN+rVV10", "program": "dft", "energy_above_hull_meV_per_atom": 54, "band_gap_eV": 1.89, "magnetic_order": "none"}, "notes_on_the_results": {"notes": ["Spin–orbit coupling doesn't change the gap in r²SCAN on this structure, and so is taken not to change HSE06's."]}, "run_times": {"this_property": ["HSE06 single point with band energies (11 atoms, 36 k-points, bands at 4 k-points): 35 s on 16 vCPUs (Intel Xeon).", "r²SCAN single point, 2 runs (11 atoms): 15 s (36 k-points) and 36 s (128 k-points) on 4 vCPUs (Intel Xeon).", "r²SCAN single point with band energies (11 atoms, 36 k-points, bands at 86 k-points): 13 s on 16 vCPUs (Intel Xeon).", "r²SCAN single point with band energies (11 atoms, 36 k-points, bands at 5 k-points): 16 s on 4 vCPUs (Intel Xeon).", "r²SCAN+SOC single point with band energies (11 atoms, 36 k-points, with a search for the band edges over many further k-points): 85 s on 16 vCPUs (Intel Xeon).", "Together these used 40 vCPU-minutes.", "Of these, the runs added for a study of the band edges with spin–orbit coupling (methods run: r²SCAN, r²SCAN+SOC) used 31 vCPU-minutes.", "A calculation may also rest on runs that weren't added for it."]}}